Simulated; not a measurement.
{"series": "Core levels of the products of the adsorption of Hhfac on NHx-ended nitrides", "what_changes": "the nitride", "about": "These values are gathered from the members' own records, and the series may have further members that aren't given here. A pair of members is compared in the methods that have both. The methods disagree on it if two put it in opposite orders, each by more than any stated margin, and it's otherwise too close to tell if one is within that margin. Signs are counted likewise. A percentage is null where the mean size is within the margin. Agreement between methods doesn't show that they're right.", "quantities": [{"quantity": "F 1s binding energy from the clean face's vacuum level, in eV", "methods_and_checks": ["Plane-wave PAW DFT in VASP 6.6.1, as the difference of total energies with and without a core hole, corrected on a surface for the hole's periodic images. Each functional takes the same structure, which r²SCAN+rVV10 in our DFT code relaxed, mostly from a learned potential's proposal. Each element's binding energies are tied to one measured line, so the functionals' agreement on their size shows little, and it's their changes between members that test them. The runs have a frozen core, and on our test molecules r²SCAN's 2p shifts of Al, Si, P and S were on average 6 to 7% larger than all-electron PySCF's, by up to 0.6 eV, and some metals' were off by as large a share or more. A small shift whose initial- and final-state parts nearly cancel can be off by a larger one. A member with unlike atoms of an element gives the sort that its note names. Unless the quantity names an element, that atom can be of another element from one member to the next, as the one that binds comes first. Outside metals each face has its own zero, its vacuum level, so a change of binding energy between faces includes that of their potentials, and spectra wouldn't show it as it stands. Members can differ in their site and coverage, and their own records have the known errors."], "members": [{"member": "AlN(0001), with NH₂ on three in four of the top Al atoms and NH₃ on the rest", "note": "1s of F in C5HF6O2 (which has no bond to the surface), bonded to C; its own record has a doubt; its sort is unchecked against measurements", "r²SCAN": 691.86, "HSE06": 691.88, "PBEsol": 691.84}, {"member": "β-Si₃N₄(0001) with 6.0 NH₂ and 6.0 NH per nm²", "note": "1s of F in C5HF6O2 (which has no bond to the surface), bonded to C; its sort is unchecked against measurements", "r²SCAN": 692.02, "HSE06": 692.04, "PBEsol": 691.99}, {"member": "GaN(0001), with NH₂ on three in four of the top Ga atoms and NH₃ on the rest", "note": "1s of F in C5HF6O2 (which has no bond to the surface), bonded to C; its own record has a doubt; its sort is unchecked against measurements", "r²SCAN": 692.08, "HSE06": 692.13, "PBEsol": 692.06}], "agreement": {"margin": 0.1, "all methods": {"on_each_member's_sign": {"agree": 3, "disagree": 0}, "on_each_pair's_order": {"agree": 2, "disagree": 0, "too_close_to_tell": 1}}, "HSE06 against r²SCAN": {"on_each_member's_sign": {"agree": 3, "disagree": 0}, "on_each_pair's_order": {"agree": 2, "disagree": 0, "too_close_to_tell": 1}, "mean_difference": 0.03, "mean_absolute_difference_as_percent_of_the_mean_size": 0.0, "mean_absolute_difference_in_changes_between_members_as_percent_of_their_mean_size": 13.6}, "PBEsol against r²SCAN": {"on_each_member's_sign": {"agree": 3, "disagree": 0}, "on_each_pair's_order": {"agree": 2, "disagree": 0, "too_close_to_tell": 1}, "mean_difference": -0.0233, "mean_absolute_difference_as_percent_of_the_mean_size": 0.0, "mean_absolute_difference_in_changes_between_members_as_percent_of_their_mean_size": 4.5}}}, {"quantity": "shift from free Hhfac's F bonded to C, in eV", "methods_and_checks": ["Plane-wave PAW DFT in VASP 6.6.1, as the difference of total energies with and without a core hole, corrected on a surface for the hole's periodic images. Each functional takes the same structure, which r²SCAN+rVV10 in our DFT code relaxed, mostly from a learned potential's proposal. Each element's binding energies are tied to one measured line, so the functionals' agreement on their size shows little, and it's their changes between members that test them. The runs have a frozen core, and on our test molecules r²SCAN's 2p shifts of Al, Si, P and S were on average 6 to 7% larger than all-electron PySCF's, by up to 0.6 eV, and some metals' were off by as large a share or more. A small shift whose initial- and final-state parts nearly cancel can be off by a larger one. A member with unlike atoms of an element gives the sort that its note names. Unless the quantity names an element, that atom can be of another element from one member to the next, as the one that binds comes first. Outside metals each face has its own zero, its vacuum level, so a change of binding energy between faces includes that of their potentials, and spectra wouldn't show it as it stands. Members can differ in their site and coverage, and their own records have the known errors."], "members": [{"member": "AlN(0001), with NH₂ on three in four of the top Al atoms and NH₃ on the rest", "note": "1s of F in C5HF6O2 (which has no bond to the surface), bonded to C; counted from free Hhfac's F bonded to C (the mean of 6 such atoms, at 694.49 eV in r²SCAN, which lie from 694.41 to 694.63); its own record has a doubt; its sort is unchecked against measurements", "r²SCAN": -2.63, "HSE06": -2.65, "PBEsol": -2.61}, {"member": "β-Si₃N₄(0001) with 6.0 NH₂ and 6.0 NH per nm²", "note": "1s of F in C5HF6O2 (which has no bond to the surface), bonded to C; counted from free Hhfac's F bonded to C (the mean of 6 such atoms, at 694.49 eV in r²SCAN, which lie from 694.41 to 694.63); its sort is unchecked against measurements", "r²SCAN": -2.47, "HSE06": -2.49, "PBEsol": -2.46}, {"member": "GaN(0001), with NH₂ on three in four of the top Ga atoms and NH₃ on the rest", "note": "1s of F in C5HF6O2 (which has no bond to the surface), bonded to C; counted from free Hhfac's F bonded to C (the mean of 6 such atoms, at 694.49 eV in r²SCAN, which lie from 694.41 to 694.63); its own record has a doubt; its sort is unchecked against measurements", "r²SCAN": -2.41, "HSE06": -2.4, "PBEsol": -2.39}], "agreement": {"margin": 0.1, "all methods": {"on_each_member's_sign": {"agree": 3, "disagree": 0}, "on_each_pair's_order": {"agree": 2, "disagree": 0, "too_close_to_tell": 1}}, "HSE06 against r²SCAN": {"on_each_member's_sign": {"agree": 3, "disagree": 0}, "on_each_pair's_order": {"agree": 2, "disagree": 0, "too_close_to_tell": 1}, "mean_difference": -0.01, "mean_absolute_difference_as_percent_of_the_mean_size": 0.7, "mean_absolute_difference_in_changes_between_members_as_percent_of_their_mean_size": 13.6}, "PBEsol against r²SCAN": {"on_each_member's_sign": {"agree": 3, "disagree": 0}, "on_each_pair's_order": {"agree": 2, "disagree": 0, "too_close_to_tell": 1}, "mean_difference": 0.0167, "mean_absolute_difference_as_percent_of_the_mean_size": 0.7, "mean_absolute_difference_in_changes_between_members_as_percent_of_their_mean_size": 4.5}}}, {"quantity": "O 1s binding energy from the clean face's vacuum level, in eV", "methods_and_checks": ["Plane-wave PAW DFT in VASP 6.6.1, as the difference of total energies with and without a core hole, corrected on a surface for the hole's periodic images. Each functional takes the same structure, which r²SCAN+rVV10 in our DFT code relaxed, mostly from a learned potential's proposal. Each element's binding energies are tied to one measured line, so the functionals' agreement on their size shows little, and it's their changes between members that test them. The runs have a frozen core, and on our test molecules r²SCAN's 2p shifts of Al, Si, P and S were on average 6 to 7% larger than all-electron PySCF's, by up to 0.6 eV, and some metals' were off by as large a share or more. A small shift whose initial- and final-state parts nearly cancel can be off by a larger one. A member with unlike atoms of an element gives the sort that its note names. Unless the quantity names an element, that atom can be of another element from one member to the next, as the one that binds comes first. Outside metals each face has its own zero, its vacuum level, so a change of binding energy between faces includes that of their potentials, and spectra wouldn't show it as it stands. Members can differ in their site and coverage, and their own records have the known errors."], "members": [{"member": "AlN(0001), with NH₂ on three in four of the top Al atoms and NH₃ on the rest", "note": "1s of O in C5HF6O2 (which has no bond to the surface), bonded to C; its own record has a doubt; its sort is unchecked against measurements", "r²SCAN": 534.94, "HSE06": 534.88, "PBEsol": 535.01}, {"member": "β-Si₃N₄(0001) with 6.0 NH₂ and 6.0 NH per nm²", "note": "1s of O in C5HF6O2 (which has no bond to the surface), bonded to C; its sort is unchecked against measurements", "r²SCAN": 535.14, "HSE06": 535.04, "PBEsol": 535.18}, {"member": "GaN(0001), with NH₂ on three in four of the top Ga atoms and NH₃ on the rest", "note": "1s of O in C5HF6O2 (which has no bond to the surface), bonded to C; its own record has a doubt; its sort is unchecked against measurements", "r²SCAN": 535.25, "HSE06": 535.19, "PBEsol": 535.3}], "agreement": {"margin": 0.1, "all methods": {"on_each_member's_sign": {"agree": 3, "disagree": 0}, "on_each_pair's_order": {"agree": 3, "disagree": 0}}, "HSE06 against r²SCAN": {"on_each_member's_sign": {"agree": 3, "disagree": 0}, "on_each_pair's_order": {"agree": 3, "disagree": 0}, "mean_difference": -0.0733, "mean_absolute_difference_as_percent_of_the_mean_size": 0.0, "mean_absolute_difference_in_changes_between_members_as_percent_of_their_mean_size": 12.9}, "PBEsol against r²SCAN": {"on_each_member's_sign": {"agree": 3, "disagree": 0}, "on_each_pair's_order": {"agree": 3, "disagree": 0}, "mean_difference": 0.0533, "mean_absolute_difference_as_percent_of_the_mean_size": 0.0, "mean_absolute_difference_in_changes_between_members_as_percent_of_their_mean_size": 9.7}}}, {"quantity": "shift from free Hhfac's O bonded to C, in eV", "methods_and_checks": ["Plane-wave PAW DFT in VASP 6.6.1, as the difference of total energies with and without a core hole, corrected on a surface for the hole's periodic images. Each functional takes the same structure, which r²SCAN+rVV10 in our DFT code relaxed, mostly from a learned potential's proposal. Each element's binding energies are tied to one measured line, so the functionals' agreement on their size shows little, and it's their changes between members that test them. The runs have a frozen core, and on our test molecules r²SCAN's 2p shifts of Al, Si, P and S were on average 6 to 7% larger than all-electron PySCF's, by up to 0.6 eV, and some metals' were off by as large a share or more. A small shift whose initial- and final-state parts nearly cancel can be off by a larger one. A member with unlike atoms of an element gives the sort that its note names. Unless the quantity names an element, that atom can be of another element from one member to the next, as the one that binds comes first. Outside metals each face has its own zero, its vacuum level, so a change of binding energy between faces includes that of their potentials, and spectra wouldn't show it as it stands. Members can differ in their site and coverage, and their own records have the known errors."], "members": [{"member": "AlN(0001), with NH₂ on three in four of the top Al atoms and NH₃ on the rest", "note": "1s of O in C5HF6O2 (which has no bond to the surface), bonded to C; counted from free Hhfac's O bonded to C; its own record has a doubt; its sort is unchecked against measurements", "r²SCAN": -3.96, "HSE06": -4.04, "PBEsol": -3.94}, {"member": "β-Si₃N₄(0001) with 6.0 NH₂ and 6.0 NH per nm²", "note": "1s of O in C5HF6O2 (which has no bond to the surface), bonded to C; counted from free Hhfac's O bonded to C; its sort is unchecked against measurements", "r²SCAN": -3.77, "HSE06": -3.87, "PBEsol": -3.76}, {"member": "GaN(0001), with NH₂ on three in four of the top Ga atoms and NH₃ on the rest", "note": "1s of O in C5HF6O2 (which has no bond to the surface), bonded to C; counted from free Hhfac's O bonded to C; its own record has a doubt; its sort is unchecked against measurements", "r²SCAN": -3.66, "HSE06": -3.72, "PBEsol": -3.65}], "agreement": {"margin": 0.1, "all methods": {"on_each_member's_sign": {"agree": 3, "disagree": 0}, "on_each_pair's_order": {"agree": 3, "disagree": 0}}, "HSE06 against r²SCAN": {"on_each_member's_sign": {"agree": 3, "disagree": 0}, "on_each_pair's_order": {"agree": 3, "disagree": 0}, "mean_difference": -0.08, "mean_absolute_difference_as_percent_of_the_mean_size": 2.1, "mean_absolute_difference_in_changes_between_members_as_percent_of_their_mean_size": 13.3}, "PBEsol against r²SCAN": {"on_each_member's_sign": {"agree": 3, "disagree": 0}, "on_each_pair's_order": {"agree": 3, "disagree": 0}, "mean_difference": 0.0133, "mean_absolute_difference_as_percent_of_the_mean_size": 0.4, "mean_absolute_difference_in_changes_between_members_as_percent_of_their_mean_size": 3.3}}}, {"quantity": "C 1s binding energy from the clean face's vacuum level, in eV", "methods_and_checks": ["Plane-wave PAW DFT in VASP 6.6.1, as the difference of total energies with and without a core hole, corrected on a surface for the hole's periodic images. Each functional takes the same structure, which r²SCAN+rVV10 in our DFT code relaxed, mostly from a learned potential's proposal. Each element's binding energies are tied to one measured line, so the functionals' agreement on their size shows little, and it's their changes between members that test them. The runs have a frozen core, and on our test molecules r²SCAN's 2p shifts of Al, Si, P and S were on average 6 to 7% larger than all-electron PySCF's, by up to 0.6 eV, and some metals' were off by as large a share or more. A small shift whose initial- and final-state parts nearly cancel can be off by a larger one. A member with unlike atoms of an element gives the sort that its note names. Unless the quantity names an element, that atom can be of another element from one member to the next, as the one that binds comes first. Outside metals each face has its own zero, its vacuum level, so a change of binding energy between faces includes that of their potentials, and spectra wouldn't show it as it stands. Members can differ in their site and coverage, and their own records have the known errors."], "members": [{"member": "AlN(0001), with NH₂ on three in four of the top Al atoms and NH₃ on the rest", "note": "1s of C in C5HF6O2 (which has no bond to the surface), bonded to O and 2 C; its own record has a doubt; its sort is unchecked against measurements", "r²SCAN": 290.92, "HSE06": 291.13, "PBEsol": 290.85}, {"member": "β-Si₃N₄(0001) with 6.0 NH₂ and 6.0 NH per nm²", "note": "1s of C in C5HF6O2 (which has no bond to the surface), bonded to O and 2 C; its own record has a doubt; its sort is unchecked against measurements. Its energy was slow to settle, probably as electrons drifted into a level that the hole pulls down, so every functional's value may include some or all of that transfer. Its values, but for PBEsol's, are from a second start, which stops sooner, with less transfer of electrons, and where a transfer is real the first may be the better.", "r²SCAN": 291.01, "HSE06": 291.21, "PBEsol": 290.91}, {"member": "GaN(0001), with NH₂ on three in four of the top Ga atoms and NH₃ on the rest", "note": "1s of C in C5HF6O2 (which has no bond to the surface), bonded to O and 2 C; its own record has a doubt; its sort is unchecked against measurements", "r²SCAN": 291.09, "HSE06": 291.28, "PBEsol": 291.03}], "agreement": {"margin": 0.1, "all methods": {"on_each_member's_sign": {"agree": 3, "disagree": 0}, "on_each_pair's_order": {"agree": 1, "disagree": 0, "too_close_to_tell": 2}}, "HSE06 against r²SCAN": {"on_each_member's_sign": {"agree": 3, "disagree": 0}, "on_each_pair's_order": {"agree": 1, "disagree": 0, "too_close_to_tell": 2}, "mean_difference": 0.2, "mean_absolute_difference_as_percent_of_the_mean_size": 0.1, "mean_absolute_difference_in_changes_between_members_as_percent_of_their_mean_size": 11.8}, "PBEsol against r²SCAN": {"on_each_member's_sign": {"agree": 3, "disagree": 0}, "on_each_pair's_order": {"agree": 1, "disagree": 0, "too_close_to_tell": 2}, "mean_difference": -0.0767, "mean_absolute_difference_as_percent_of_the_mean_size": 0.0, "mean_absolute_difference_in_changes_between_members_as_percent_of_their_mean_size": 23.5}}}, {"quantity": "shift from free Hhfac's C bonded to O and 2 C, in eV", "methods_and_checks": ["Plane-wave PAW DFT in VASP 6.6.1, as the difference of total energies with and without a core hole, corrected on a surface for the hole's periodic images. Each functional takes the same structure, which r²SCAN+rVV10 in our DFT code relaxed, mostly from a learned potential's proposal. Each element's binding energies are tied to one measured line, so the functionals' agreement on their size shows little, and it's their changes between members that test them. The runs have a frozen core, and on our test molecules r²SCAN's 2p shifts of Al, Si, P and S were on average 6 to 7% larger than all-electron PySCF's, by up to 0.6 eV, and some metals' were off by as large a share or more. A small shift whose initial- and final-state parts nearly cancel can be off by a larger one. A member with unlike atoms of an element gives the sort that its note names. Unless the quantity names an element, that atom can be of another element from one member to the next, as the one that binds comes first. Outside metals each face has its own zero, its vacuum level, so a change of binding energy between faces includes that of their potentials, and spectra wouldn't show it as it stands. Members can differ in their site and coverage, and their own records have the known errors."], "members": [{"member": "AlN(0001), with NH₂ on three in four of the top Al atoms and NH₃ on the rest", "note": "1s of C in C5HF6O2 (which has no bond to the surface), bonded to O and 2 C; counted from free Hhfac's C bonded to O and 2 C (the mean of 2 such atoms, at 294.40 eV in r²SCAN, which lie from 294.33 to 294.47); its own record has a doubt; its sort is unchecked against measurements", "r²SCAN": -3.48, "HSE06": -3.47, "PBEsol": -3.47}, {"member": "β-Si₃N₄(0001) with 6.0 NH₂ and 6.0 NH per nm²", "note": "1s of C in C5HF6O2 (which has no bond to the surface), bonded to O and 2 C; counted from free Hhfac's C bonded to O and 2 C (the mean of 2 such atoms, at 294.40 eV in r²SCAN, which lie from 294.33 to 294.47); its own record has a doubt; its sort is unchecked against measurements. Its energy was slow to settle, probably as electrons drifted into a level that the hole pulls down, so every functional's value may include some or all of that transfer. Its values, but for PBEsol's, are from a second start, which stops sooner, with less transfer of electrons, and where a transfer is real the first may be the better.", "r²SCAN": -3.39, "HSE06": -3.4, "PBEsol": -3.4}, {"member": "GaN(0001), with NH₂ on three in four of the top Ga atoms and NH₃ on the rest", "note": "1s of C in C5HF6O2 (which has no bond to the surface), bonded to O and 2 C; counted from free Hhfac's C bonded to O and 2 C (the mean of 2 such atoms, at 294.40 eV in r²SCAN, which lie from 294.33 to 294.47); its own record has a doubt; its sort is unchecked against measurements", "r²SCAN": -3.31, "HSE06": -3.33, "PBEsol": -3.28}], "agreement": {"margin": 0.1, "all methods": {"on_each_member's_sign": {"agree": 3, "disagree": 0}, "on_each_pair's_order": {"agree": 1, "disagree": 0, "too_close_to_tell": 2}}, "HSE06 against r²SCAN": {"on_each_member's_sign": {"agree": 3, "disagree": 0}, "on_each_pair's_order": {"agree": 1, "disagree": 0, "too_close_to_tell": 2}, "mean_difference": -0.00667, "mean_absolute_difference_as_percent_of_the_mean_size": 0.4, "mean_absolute_difference_in_changes_between_members_as_percent_of_their_mean_size": 17.6}, "PBEsol against r²SCAN": {"on_each_member's_sign": {"agree": 3, "disagree": 0}, "on_each_pair's_order": {"agree": 1, "disagree": 0, "too_close_to_tell": 2}, "mean_difference": 0.01, "mean_absolute_difference_as_percent_of_the_mean_size": 0.5, "mean_absolute_difference_in_changes_between_members_as_percent_of_their_mean_size": 23.5}}}, {"quantity": "shift from free Hhfac's C bonded to 3 F and C, in eV", "methods_and_checks": ["Plane-wave PAW DFT in VASP 6.6.1, as the difference of total energies with and without a core hole, corrected on a surface for the hole's periodic images. Each functional takes the same structure, which r²SCAN+rVV10 in our DFT code relaxed, mostly from a learned potential's proposal. Each element's binding energies are tied to one measured line, so the functionals' agreement on their size shows little, and it's their changes between members that test them. The runs have a frozen core, and on our test molecules r²SCAN's 2p shifts of Al, Si, P and S were on average 6 to 7% larger than all-electron PySCF's, by up to 0.6 eV, and some metals' were off by as large a share or more. A small shift whose initial- and final-state parts nearly cancel can be off by a larger one. A member with unlike atoms of an element gives the sort that its note names. Unless the quantity names an element, that atom can be of another element from one member to the next, as the one that binds comes first. Outside metals each face has its own zero, its vacuum level, so a change of binding energy between faces includes that of their potentials, and spectra wouldn't show it as it stands. Members can differ in their site and coverage, and their own records have the known errors."], "members": [{"member": "AlN(0001), with NH₂ on three in four of the top Al atoms and NH₃ on the rest", "note": "1s of C in C5HF6O2 (which has no bond to the surface), bonded to 3 F and C; counted from free Hhfac's C bonded to 3 F and C (the mean of 2 such atoms, at 298.93 eV in r²SCAN, which lie from 298.76 to 299.11); its own record has a doubt; its sort is unchecked against measurements", "r²SCAN": -3.07, "HSE06": -3.08, "PBEsol": -3.04}, {"member": "β-Si₃N₄(0001) with 6.0 NH₂ and 6.0 NH per nm²", "note": "1s of C in C5HF6O2 (which has no bond to the surface), bonded to 3 F and C; counted from free Hhfac's C bonded to 3 F and C (the mean of 2 such atoms, at 298.93 eV in r²SCAN, which lie from 298.76 to 299.11); its sort is unchecked against measurements", "r²SCAN": -2.97, "HSE06": -2.97, "PBEsol": -2.95}, {"member": "GaN(0001), with NH₂ on three in four of the top Ga atoms and NH₃ on the rest", "note": "1s of C in C5HF6O2 (which has no bond to the surface), bonded to 3 F and C; counted from free Hhfac's C bonded to 3 F and C (the mean of 2 such atoms, at 298.93 eV in r²SCAN, which lie from 298.76 to 299.11); its own record has a doubt; its sort is unchecked against measurements", "r²SCAN": -2.9, "HSE06": -2.89, "PBEsol": -2.88}], "agreement": {"margin": 0.1, "all methods": {"on_each_member's_sign": {"agree": 3, "disagree": 0}, "on_each_pair's_order": {"agree": 1, "disagree": 0, "too_close_to_tell": 2}}, "HSE06 against r²SCAN": {"on_each_member's_sign": {"agree": 3, "disagree": 0}, "on_each_pair's_order": {"agree": 1, "disagree": 0, "too_close_to_tell": 2}, "mean_difference": 0.0, "mean_absolute_difference_as_percent_of_the_mean_size": 0.2, "mean_absolute_difference_in_changes_between_members_as_percent_of_their_mean_size": 11.8}, "PBEsol against r²SCAN": {"on_each_member's_sign": {"agree": 3, "disagree": 0}, "on_each_pair's_order": {"agree": 1, "disagree": 0, "too_close_to_tell": 2}, "mean_difference": 0.0233, "mean_absolute_difference_as_percent_of_the_mean_size": 0.8, "mean_absolute_difference_in_changes_between_members_as_percent_of_their_mean_size": 5.9}}}, {"quantity": "shift from free Hhfac's C bonded to H and 2 C, in eV", "methods_and_checks": ["Plane-wave PAW DFT in VASP 6.6.1, as the difference of total energies with and without a core hole, corrected on a surface for the hole's periodic images. Each functional takes the same structure, which r²SCAN+rVV10 in our DFT code relaxed, mostly from a learned potential's proposal. Each element's binding energies are tied to one measured line, so the functionals' agreement on their size shows little, and it's their changes between members that test them. The runs have a frozen core, and on our test molecules r²SCAN's 2p shifts of Al, Si, P and S were on average 6 to 7% larger than all-electron PySCF's, by up to 0.6 eV, and some metals' were off by as large a share or more. A small shift whose initial- and final-state parts nearly cancel can be off by a larger one. A member with unlike atoms of an element gives the sort that its note names. Unless the quantity names an element, that atom can be of another element from one member to the next, as the one that binds comes first. Outside metals each face has its own zero, its vacuum level, so a change of binding energy between faces includes that of their potentials, and spectra wouldn't show it as it stands. Members can differ in their site and coverage, and their own records have the known errors."], "members": [{"member": "AlN(0001), with NH₂ on three in four of the top Al atoms and NH₃ on the rest", "note": "1s of C in C5HF6O2 (which has no bond to the surface), bonded to H and 2 C; counted from free Hhfac's C bonded to H and 2 C; its own record has a doubt; its sort is unchecked against measurements", "r²SCAN": -3.67, "HSE06": -3.73, "PBEsol": -3.61}, {"member": "β-Si₃N₄(0001) with 6.0 NH₂ and 6.0 NH per nm²", "note": "1s of C in C5HF6O2 (which has no bond to the surface), bonded to H and 2 C; counted from free Hhfac's C bonded to H and 2 C; its sort is unchecked against measurements", "r²SCAN": -3.56, "HSE06": -3.63, "PBEsol": -3.52}, {"member": "GaN(0001), with NH₂ on three in four of the top Ga atoms and NH₃ on the rest", "note": "1s of C in C5HF6O2 (which has no bond to the surface), bonded to H and 2 C; counted from free Hhfac's C bonded to H and 2 C; its own record has a doubt; its sort is unchecked against measurements", "r²SCAN": -3.43, "HSE06": -3.48, "PBEsol": -3.39}], "agreement": {"margin": 0.1, "all methods": {"on_each_member's_sign": {"agree": 3, "disagree": 0}, "on_each_pair's_order": {"agree": 2, "disagree": 0, "too_close_to_tell": 1}}, "HSE06 against r²SCAN": {"on_each_member's_sign": {"agree": 3, "disagree": 0}, "on_each_pair's_order": {"agree": 2, "disagree": 0, "too_close_to_tell": 1}, "mean_difference": -0.06, "mean_absolute_difference_as_percent_of_the_mean_size": 1.7, "mean_absolute_difference_in_changes_between_members_as_percent_of_their_mean_size": 8.3}, "PBEsol against r²SCAN": {"on_each_member's_sign": {"agree": 3, "disagree": 0}, "on_each_pair's_order": {"agree": 2, "disagree": 0, "too_close_to_tell": 1}, "mean_difference": 0.0467, "mean_absolute_difference_as_percent_of_the_mean_size": 1.3, "mean_absolute_difference_in_changes_between_members_as_percent_of_their_mean_size": 8.3}}}, {"quantity": "shift from the substrate's own line, of a surface atom that the species has changed, in eV", "methods_and_checks": ["Plane-wave PAW DFT in VASP 6.6.1, as the difference of total energies with and without a core hole, corrected on a surface for the hole's periodic images. Each functional takes the same structure, which r²SCAN+rVV10 in our DFT code relaxed, mostly from a learned potential's proposal. Each element's binding energies are tied to one measured line, so the functionals' agreement on their size shows little, and it's their changes between members that test them. The runs have a frozen core, and on our test molecules r²SCAN's 2p shifts of Al, Si, P and S were on average 6 to 7% larger than all-electron PySCF's, by up to 0.6 eV, and some metals' were off by as large a share or more. A small shift whose initial- and final-state parts nearly cancel can be off by a larger one. A member with unlike atoms of an element gives the sort that its note names. Unless the quantity names an element, that atom can be of another element from one member to the next, as the one that binds comes first. Outside metals each face has its own zero, its vacuum level, so a change of binding energy between faces includes that of their potentials, and spectra wouldn't show it as it stands. Members can differ in their site and coverage, and their own records have the known errors."], "members": [{"member": "AlN(0001), with NH₂ on three in four of the top Al atoms and NH₃ on the rest", "note": "1s of surface N bonded to 3 H and Al; its own record has a doubt; its sort is unchecked against measurements. Its polar slab has a field that, by a PBEsol test of one ending, lowers the top's lines against the substrate's own by roughly 0.55 eV, which can be most of a shift.", "r²SCAN": 2.34, "HSE06": 2.32, "PBEsol": 2.11}, {"member": "β-Si₃N₄(0001) with 6.0 NH₂ and 6.0 NH per nm²", "note": "1s of surface N bonded to 3 H and Si; its sort is unchecked against measurements", "r²SCAN": 3.72, "HSE06": 3.75, "PBEsol": 3.46}, {"member": "GaN(0001), with NH₂ on three in four of the top Ga atoms and NH₃ on the rest", "note": "1s of surface N bonded to 3 H and Ga; its own record has a doubt; its sort is unchecked against measurements. Its polar slab has a field that, by a PBEsol test of one ending, lowers the top's lines against the substrate's own by roughly 0.2 eV, which can be most of a shift.", "r²SCAN": 2.28, "HSE06": 2.24, "PBEsol": 1.99}], "agreement": {"margin": 0.1, "all methods": {"on_each_member's_sign": {"agree": 3, "disagree": 0}, "on_each_pair's_order": {"agree": 2, "disagree": 0, "too_close_to_tell": 1}}, "HSE06 against r²SCAN": {"on_each_member's_sign": {"agree": 3, "disagree": 0}, "on_each_pair's_order": {"agree": 2, "disagree": 0, "too_close_to_tell": 1}, "mean_difference": -0.01, "mean_absolute_difference_as_percent_of_the_mean_size": 1.1, "mean_absolute_difference_in_changes_between_members_as_percent_of_their_mean_size": 4.9}, "PBEsol against r²SCAN": {"on_each_member's_sign": {"agree": 3, "disagree": 0}, "on_each_pair's_order": {"agree": 2, "disagree": 0, "too_close_to_tell": 1}, "mean_difference": -0.26, "mean_absolute_difference_as_percent_of_the_mean_size": 9.4, "mean_absolute_difference_in_changes_between_members_as_percent_of_their_mean_size": 4.2}}}]}